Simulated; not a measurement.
{"formula": "K6HgSe4", "space_group": "P6_3mc", "property": "spin–orbit splittings at the band edges", "method": {"name": "r²SCAN with spin–orbit coupling", "program": "dft", "known_error": "In our tests on 11 semiconductors with no atom heavier than tellurium, r²SCAN's split-off energies were typically 5% under the measured ones (in Carrier and Wei, arXiv:cond-mat/0403409), while its gaps are usually too narrow, and its spin splittings have had only one test against measurement (Sakano et al., arXiv:1205.3005)."}, "notes": ["The bands, and so the gap, were made self-consistent with spin–orbit coupling, with no atom moved.", "Coordinates of k are in the reciprocal axes of the conventional cell.", "The remaining notes are on the crystal's structure and ground state.", "The gap in r²SCAN+rVV10 is typically 20 to 30% too narrow, by our tests."], "caution": "Some of these results are doubtful; see the notes after them.", "values": {"r²SCAN_gap_without_the_coupling_eV": 1.8, "r²SCAN_gap_with_the_coupling_eV": 1.73, "valence_top_at": "near k = (0.08, 0, 0)", "conduction_bottom_at": "Γ", "valence_spin_splitting_meV": 13, "valence_spin_splitting_coefficient_α_eV_Å": 0.13, "conduction_spin_splitting_meV": 0, "conduction_spin_splitting_coefficient_α_eV_Å": "under 0.05"}, "structure": {"cell": {"a": 10.352, "c": 7.795}, "sites": [["K", "6c", 0.1495, 0.8505, 0], ["K", "6c", 0.4754, 0.5246, 0.3227], ["Hg", "2b", "1/3", "2/3", 0.6974], ["Se", "2b", "1/3", "2/3", 0.0481], ["Se", "6c", 0.1893, 0.8107, 0.5937]], "relaxed_in": "r²SCAN+rVV10", "starting_structure": "a calculated one from the Materials Project"}, "ground_state": {"method": "r²SCAN+rVV10", "program": "dft", "energy_above_hull_meV_per_atom": 0, "magnetic_order": "none"}, "notes_on_the_results": {"notes": ["Without the coupling, the valence edge at Γ has three levels within 178 meV. With it, the second pair of levels there lies 152 meV lower than the first, and the third 325 meV lower. The closest fit to one threefold level has a split-off energy of 213 meV. That doesn't count as a value, since without the coupling another level lies only 152 meV beyond them, and may be among those pairs.", "Without the coupling, the conduction edge isn't a threefold level that lies clear of the other bands, so it gets no split-off energy.", "Spins at the valence edge: the band's two branches lie 13 meV apart. The edge lies 0.058 Å⁻¹ from Γ, where time reversal makes them meet, and 1.8 meV higher than the band there. Near Γ they part by 2αk, with a linear coefficient α of 0.13 eV Å across [0 0 1] and next to nothing along it. The spins circle round the point at right angles to k, in Rashba's pattern. Their component along any one axis makes up at most 50% of their squared length, with each direction of k weighted by its splitting squared. Rashba's pattern makes up 100% of the spins' squared length, with the same weights.", "Spins at the conduction edge: the band's two branches lie within 1 meV of each other. Near Γ they have no splitting that is linear in k, or one with a coefficient under 0.05 eV Å. The fit gives about 0.021, which is too small to be resolved here."]}, "run_times": {"this_property": ["r²SCAN single point, 2 runs (22 atoms): 20 s (3×3×3 k-mesh) and 51 s (80 k-points) on 4 vCPUs (AMD EPYC).", "r²SCAN single point with band energies (22 atoms, 3×3×3 k-mesh, bands at 24 k-points): 21 s on 16 vCPUs (AMD EPYC).", "r²SCAN single point with band energies (22 atoms, 3×3×3 k-mesh, bands at 3 k-points): 30 s on 4 vCPUs (AMD EPYC).", "r²SCAN+SOC single point with band energies (22 atoms, 3×3×3 k-mesh, with a search for the band edges over many further k-points): 2.0 min on 16 vCPUs (AMD EPYC).", "Together these used 45 vCPU-minutes."]}}